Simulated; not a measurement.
{"formula": "K3UBr6", "space_group": "P2_1/c", "property": "magnetic ground state among collinear orders", "method": {"name": "r²SCAN+U (U = 1 eV on uranium)", "program": "dft", "known_error": "On oxides and halides of Ce and uranium we have tested it on only two measured magnets, which are too few to give its error."}, "notes": ["The moments are spins alone, and a site's is that within a sphere whose radius is about 0.4 of its atom's shortest bond.", "The values with spin–orbit coupling rest on a further run, with no atom moved and the spins started along c. All the others leave it out. A small change in an actinide's spin doesn't show that the coupling matters little.", "The moments on uranium are the spins alone, without the orbital moment, which opposes the spin and is usually as large or larger. The real moments on uranium, and their order, may be quite different, or they may vanish.", "In our tests on UO₂, CeO₂ and CeF₃, the gap in r²SCAN+U was about 1 to 3 eV too narrow (against the measured gaps in Chen and Kaltsoyannis, J. Phys. Chem. C 126, 11426, 2022; Lukens et al., Chemical Science, 2023; and Itoh et al., Journal of Luminescence, 2009).", "With spin–orbit coupling a gap in r²SCAN+U is usually too narrow, so it needn't be nearer the real one than the gap without."], "caution": "Some of these results are doubtful; see the notes after them.", "structure": {"cell": {"a": 7.808, "b": 8.488, "c": 13.52, "beta": 122.99}, "sites": [["K", "2a", 0, 0, 0], ["K", "4e", 0.2063, 0.0858, 0.7409], ["U", "2d", 0.5, 0, 0.5], ["Br", "4e", 0.1356, 0.1772, 0.44], ["Br", "4e", 0.2538, 0.7109, 0.4198], ["Br", "4e", 0.4053, 0.062, 0.2623]], "relaxed_in": "r²SCAN+U (U = 1 eV on uranium)", "starting_structure": "a calculated one from the Alexandria database"}, "values": {"magnetic_order": "ferromagnetic", "kind_of_order_is_decided_in_this_method": false, "net_moment_μB_per_formula_unit": 3.0, "magnetisation_T": 0.093, "site_moments_μB": {"U": 2.78}, "with_spin_orbit": {"sizes_of_spin_moments_μB": {"U": 2.68}, "net_spin_moment_μB_per_formula_unit": 2.9}, "without_it_on_the_same_k_points": {"sizes_of_spin_moments_μB": {"U": 2.78}, "net_spin_moment_μB_per_formula_unit": 3.0}}, "ground_state": {"method": "r²SCAN+U", "program": "dft", "energy_above_hull_meV_per_atom": 21}, "notes_on_the_results": {"notes": ["The magnetic order is undecided, since the lowest states are too close to rank with confidence. One of them has opposed spins and no net moment, and the values are for another. The spins lie 7.8 Å or more apart and hardly couple, so they would be paramagnetic at all but the lowest temperatures.", "This is the lowest state found from seven collinear starts. An order that turns over less often, as with two layers up and two down, or unevenly, as with one spin in four, lies closer to parallel spins, at 0.0 meV per U with the full k-points, but isn't counted as the best other state.", "The electrons with a U may settle in several states, and this is the lowest that a search found in this cell."]}}